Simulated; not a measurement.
{"series": "Cr in place of Ga at the dislocations of GaP", "what_changes": "the dislocation", "about": "These values are gathered from the members' own records, and the series may have further members that aren't given here. A pair of members is compared in the methods that have both. The methods disagree on it if two put it in opposite orders, each by more than any stated margin, and it's otherwise too close to tell if one is within that margin. Signs are counted likewise. A percentage is null where the mean size is within the margin. Agreement between methods doesn't show that they're right.", "quantities": [{"quantity": "the binding energy at the best place found, with the Fermi level at mid-gap unless a note says otherwise, in eV (positive for attraction)", "methods_and_checks": ["Plane-wave PAW DFT, on periodic arrays of dislocations 1 to 4 nm apart. r²SCAN relaxed the structures, and the other methods are single points. This kind of calculation missed its small check against measurements. In Si, r²SCAN binds neutral O 44% and neutral B 90% more strongly than measured, and neutral Au 53% more weakly, though measurements average over sites. A weaker check of sites, mostly against images of nitride alloys, passed with 9 of 10: in eight cases in GaN, AlN and diamond (four from one experiment) r²SCAN puts the solute on the observed side of the core, as its size alone would, and in GaN it picks the dislocation that gathers more Al, but not the one that gathers more Mg. Binding energies in other hosts, and the charge levels, are unchecked."], "members": [{"member": "90° Shockley partial (Ga core; double period)", "note": "Its charge is +1 at the core and −1 in the perfect crystal. Its record lists doubts."}, {"member": "90° Shockley partial (P core; double period)", "note": "Its charge is −1 at the core and −1 in the perfect crystal. In r²SCAN the clean cell would itself take up charge at that Fermi level, so the neutral line isn't the true reference there. Its record lists other doubts.", "r²SCAN": 1.38, "HSE06": 1.44, "dielectric-dependent r²SCAN hybrid": 1.43}, {"member": "30° Shockley partial (Ga core)", "note": "Its charge is −1 at the core and −1 in the perfect crystal. Its record lists doubts."}, {"member": "30° Shockley partial (P core)", "note": "Its charge is −1 at the core and −1 in the perfect crystal. Its record lists doubts.", "r²SCAN": 1.2, "HSE06": 1.27, "dielectric-dependent r²SCAN hybrid": 1.25}, {"member": "perfect 60° dislocation (Ga core)", "note": "Its charge is −1 at the core and −1 in the perfect crystal. Its record lists doubts.", "r²SCAN": 0.97, "HSE06": 0.98, "dielectric-dependent r²SCAN hybrid": 0.97}, {"member": "perfect 60° dislocation (P core)", "note": "Its charge is 0 at the core and −1 in the perfect crystal. Its record lists doubts.", "r²SCAN": 1.2, "HSE06": 1.08, "dielectric-dependent r²SCAN hybrid": 1.11}, {"member": "Lomer edge dislocation (P core)", "note": "Its charge is −1 at the core and −1 in the perfect crystal. Its record lists doubts.", "r²SCAN": 1.21, "HSE06": 1.29, "dielectric-dependent r²SCAN hybrid": 1.31}, {"member": "perfect screw dislocation (glide set)", "note": "Its charge is −1 at the core and −1 in the perfect crystal. Its record lists doubts.", "r²SCAN": 1.18, "HSE06": 1.26, "dielectric-dependent r²SCAN hybrid": 1.24}]}]}